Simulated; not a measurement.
{"material": "amorphous CaSiO₃ on 4H-SiC", "family": "amorphous insulators on GaN and silicon carbide", "design": {"channel": "4H-SiC", "host": "Si", "guest": "Ca", "share": 0.5, "nitrogen": 0}, "what": "one periodic stack of amorphous CaSiO₃ and 4H-SiC(0001), with two interfaces", "formula": "Ca21C120H24O75Si141", "method": "Quenched from the melt with the learned potential PET-MAD, and partly relaxed in r²SCAN with the channel's inner planes held. The barriers use this stack's line-up, HSE06 edges for the channel, and dielectric-dependent PBE0 edges for the vibrating glass. The channel is two mirrored halves, whose backs are capped with hydrogen and face each other across a gap.", "check_against_measurements": {"summary": "Barriers for holes were compared with 18 photoemission values from three groups, mostly of simple oxides on GaN. A change of insulator within one group's values was 0.63 eV off, against 1.03 eV for predicting no change, but among the metal oxides alone it was hardly better than predicting no change. Barriers for electrons failed the same check (1.6 eV off, no better than no change), and oxynitrides, the interface's own dipole and the other properties are unchecked.", "properties": {"barrier for holes": {"bar": "missed, with an error in a change of 0.63 eV, where 0.5 was allowed and predicting no change gives 1.03", "least_change_taken_as_resolved": "0.65 eV"}}, "failed": {"barrier for electrons": "an error in a change of 1.63 eV, against a bar of 0.50 and 1.60 for predicting no change"}}, "known_limit": "Against 12 measured cases on GaN and SiC, ten of this method's conduction edges were within about 0.8 eV, as often high as low. MgO's was about 3 eV too low, and that of an oxide of Al and Ti 1.5 eV too high. So a change in the barrier for electrons between insulators was no better than predicting none.", "caveats": ["By our own rule, a cell is partly crystallised if its cations' strongest Bragg peak is over half a perfect crystal's. Glassy ones have 0.15 to 0.4 of it, and some lie between.", "The hybrid's gaps of these glasses can miss those of real films by about 2 eV either way. Silica's is 9.9 eV against a measured 8.9 (Afanas'ev and Stesmans, 2000), and MgO's barriers on GaN are 2.3 eV for holes and 0.1 for electrons, against a measured 1.2 and 2.8 (Supardan and colleagues, 2019)."], "against_photoemission": "This very pair wasn't compared. In the check's SiO₂ on 4H-SiC, the insulator's conduction edge over the channel's valence edge is 0.13 eV above one group's measured value, and the barrier for holes is 0.88 eV above one group's measured value. This design may miss by another amount.", "quench_ps": 13.8, "partly_crystallised": false, "strongest_bragg_peak_of_the_cations": 0.168, "barriers_ev": {"electrons": 1.508, "holes": 2.697}, "r2scan_gap_at_one_k_point_ev": 2.49, "largest_force_left_ev_angstrom": 0.029, "structure_from_learned_potential": {"lattice_angstrom": [[9.228, 5.328, 0.0], [-9.228, 5.328, 0.0], [0.0, 0.0, 47.101]], "sites_fractional": [["Si", 0.9993, 0.4974, 0.5835], ["Si", 0.1641, 0.8341, 0.5814], ["Si", 0.9984, 0.0012, 0.5803], ["Si", 0.1663, 0.3349, 0.5834], ["Si", 0.3324, 0.6679, 0.5808], ["Si", 0.3301, 0.1676, 0.5816], ["Si", 0.5, 0.5043, 0.5838], ["Si", 0.6648, 0.8343, 0.5793], ["Si", 0.4999, 0.0017, 0.5808], ["Si", 0.6661, 0.3344, 0.5849], ["Si", 0.8343, 0.6703, 0.5828], ["Si", 0.831, 0.1647, 0.5831], ["C", 0.1646, 0.6675, 0.5693], ["C", 0.332, 0.0013, 0.5688], ["C", 0.166, 0.1687, 0.5682], ["C", 0.3329, 0.5012, 0.569], ["C", 0.4984, 0.8349, 0.5668], ["C", 0.499, 0.3348, 0.5705], ["C", 0.6664, 0.6671, 0.5686], ["C", 0.8324, 0.9998, 0.568], ["C", 0.6655, 0.1691, 0.5693], ["C", 0.8323, 0.5004, 0.5701], ["C", 0.9999, 0.8345, 0.5678], ["C", 0.9992, 0.3326, 0.5691], ["Si", 0.1658, 0.6665, 0.5286], ["Si", 0.333, 0.0003, 0.5283], ["Si", 0.1666, 0.1675, 0.5283], ["Si", 0.3332, 0.5, 0.5288], ["Si", 0.4996, 0.8335, 0.5276], ["Si", 0.5001, 0.3337, 0.5293], ["Si", 0.6664, 0.6662, 0.5285], ["Si", 0.8334, 0.0003, 0.5281], ["Si", 0.6669, 0.1679, 0.5289], ["Si", 0.8327, 0.4993, 0.5294], ["Si", 0.9998, 0.8331, 0.5281], ["Si", 0.9998, 0.3332, 0.5291], ["C", 0.1667, 0.5, 0.5151], ["C", 0.3333, 0.8333, 0.5151], ["C", 0.1667, 1.0, 0.5151], ["C", 0.3333, 0.3333, 0.5151], ["C", 0.5, 0.6667, 0.5151], ["C", 0.5, 0.1667, 0.5151], ["C", 0.6667, 0.5, 0.5151], ["C", 0.8333, 0.8333, 0.5151], ["C", 0.6667, 1.0, 0.5151], ["C", 0.8333, 0.3333, 0.5151], ["C", 0.0, 0.6667, 0.5151], ["C", 0.0, 0.1667, 0.5151], ["Si", 0.1667, 0.5, 0.4749], ["Si", 0.3333, 0.8333, 0.4749], ["Si", 0.1667, 1.0, 0.4749], ["Si", 0.3333, 0.3333, 0.4749], ["Si", 0.5, 0.6667, 0.4749], ["Si", 0.5, 0.1667, 0.4749], ["Si", 0.6667, 0.5, 0.4749], ["Si", 0.8333, 0.8333, 0.4749], ["Si", 0.6667, 1.0, 0.4749], ["Si", 0.8333, 0.3333, 0.4749], ["Si", 0.0, 0.6667, 0.4749], ["Si", 0.0, 0.1667, 0.4749], ["C", 0.1667, 0.6667, 0.4615], ["C", 0.3333, 0.0, 0.4615], ["C", 0.1667, 0.1667, 0.4615], ["C", 0.3333, 0.5, 0.4615], ["C", 0.5, 0.8333, 0.4615], ["C", 0.5, 0.3333, 0.4615], ["C", 0.6667, 0.6667, 0.4615], ["C", 0.8333, 0.0, 0.4615], ["C", 0.6667, 0.1667, 0.4615], ["C", 0.8333, 0.5, 0.4615], ["C", 0.0, 0.8333, 0.4615], ["C", 0.0, 0.3333, 0.4615], ["Si", 0.1667, 0.6667, 0.4214], ["Si", 0.3333, 0.0, 0.4214], ["Si", 0.1667, 0.1667, 0.4214], ["Si", 0.3333, 0.5, 0.4214], ["Si", 0.5, 0.8333, 0.4214], ["Si", 0.5, 0.3333, 0.4214], ["Si", 0.6667, 0.6667, 0.4214], ["Si", 0.8333, 0.0, 0.4214], ["Si", 0.6667, 0.1667, 0.4214], ["Si", 0.8333, 0.5, 0.4214], ["Si", 0.0, 0.8333, 0.4214], ["Si", 0.0, 0.3333, 0.4214], ["C", 1.0, 0.5, 0.4082], ["C", 0.1667, 0.8333, 0.4082], ["C", 0.0, 0.0, 0.4082], ["C", 0.1667, 0.3333, 0.4082], ["C", 0.3333, 0.6667, 0.4082], ["C", 0.3333, 0.1667, 0.4082], ["C", 0.5, 0.5, 0.4082], ["C", 0.6667, 0.8333, 0.4082], ["C", 0.5, 1.0, 0.4082], ["C", 0.6667, 0.3333, 0.4082], ["C", 0.8333, 0.6667, 0.4082], ["C", 0.8333, 0.1667, 0.4082], ["Si", 1.0, 0.5, 0.368], ["Si", 0.1667, 0.8333, 0.368], ["Si", 0.0, 0.0, 0.368], ["Si", 0.1667, 0.3333, 0.368], ["Si", 0.3333, 0.6667, 0.368], ["Si", 0.3333, 0.1667, 0.368], ["Si", 0.5, 0.5, 0.368], ["Si", 0.6667, 0.8333, 0.368], ["Si", 0.5, 1.0, 0.368], ["Si", 0.6667, 0.3333, 0.368], ["Si", 0.8333, 0.6667, 0.368], ["Si", 0.8333, 0.1667, 0.368], ["C", 0.1667, 0.6667, 0.3546], ["C", 0.3333, 0.0, 0.3546], ["C", 0.1667, 0.1667, 0.3546], ["C", 0.3333, 0.5, 0.3546], ["C", 0.5, 0.8333, 0.3546], ["C", 0.5, 0.3333, 0.3546], ["C", 0.6667, 0.6667, 0.3546], ["C", 0.8333, 0.0, 0.3546], ["C", 0.6667, 0.1667, 0.3546], ["C", 0.8333, 0.5, 0.3546], ["C", 0.0, 0.8333, 0.3546], ["C", 0.0, 0.3333, 0.3546], ["H", 0.1667, 0.6667, 0.3319], ["H", 0.3333, 0.0, 0.3319], ["H", 0.1667, 0.1667, 0.3319], ["H", 0.3333, 0.5, 0.3319], ["H", 0.5, 0.8333, 0.3319], ["H", 0.5, 0.3333, 0.3319], ["H", 0.6667, 0.6667, 0.3319], ["H", 0.8333, 0.0, 0.3319], ["H", 0.6667, 0.1667, 0.3319], ["H", 0.8333, 0.5, 0.3319], ["H", 0.0, 0.8333, 0.3319], ["H", 0.0, 0.3333, 0.3319], ["Si", 0.9993, 0.501, 0.0035], ["Si", 0.1631, 0.8274, 0.9983], ["Si", 0.0076, 0.0118, 0.9957], ["Si", 0.1696, 0.3449, 0.9989], ["Si", 0.3393, 0.6702, 0.0017], ["Si", 0.3377, 0.1706, 0.9997], ["Si", 0.5024, 0.502, 0.0021], ["Si", 0.6696, 0.8326, 0.0001], ["Si", 0.5016, 0.0053, 0.9996], ["Si", 0.6688, 0.3347, 0.0013], ["Si", 0.8298, 0.6685, 0.0012], ["Si", 0.8287, 0.1625, 0.9986], ["C", 0.1696, 0.6683, 0.0141], ["C", 0.33, 0.998, 0.012], ["C", 0.1715, 0.1751, 0.0112], ["C", 0.3356, 0.5025, 0.0143], ["C", 0.5049, 0.8397, 0.0126], ["C", 0.5019, 0.3346, 0.0141], ["C", 0.6662, 0.6685, 0.0154], ["C", 0.837, 0.0003, 0.012], ["C", 0.6667, 0.1677, 0.014], ["C", 0.8322, 0.5025, 0.0143], ["C", 0.0017, 0.8383, 0.011], ["C", 0.998, 0.3314, 0.0132], ["Si", 0.1675, 0.6676, 0.0539], ["Si", 0.3323, 0.9992, 0.0529], ["Si", 0.1672, 0.1681, 0.0525], ["Si", 0.3332, 0.4998, 0.054], ["Si", 0.5014, 0.8351, 0.0533], ["Si", 0.5001, 0.3333, 0.0539], ["Si", 0.6667, 0.6673, 0.0544], ["Si", 0.8346, 0.9999, 0.0526], ["Si", 0.6667, 0.1666, 0.0536], ["Si", 0.8324, 0.5001, 0.0541], ["Si", 0.0006, 0.8353, 0.0525], ["Si", 0.9995, 0.3321, 0.0534], ["C", 0.1667, 0.5, 0.0667], ["C", 0.3333, 0.8333, 0.0667], ["C", 0.1667, 1.0, 0.0667], ["C", 0.3333, 0.3333, 0.0667], ["C", 0.5, 0.6667, 0.0667], ["C", 0.5, 0.1667, 0.0667], ["C", 0.6667, 0.5, 0.0667], ["C", 0.8333, 0.8333, 0.0667], ["C", 0.6667, 1.0, 0.0667], ["C", 0.8333, 0.3333, 0.0667], ["C", 0.0, 0.6667, 0.0667], ["C", 0.0, 0.1667, 0.0667], ["Si", 0.1667, 0.5, 0.1069], ["Si", 0.3333, 0.8333, 0.1069], ["Si", 0.1667, 1.0, 0.1069], ["Si", 0.3333, 0.3333, 0.1069], ["Si", 0.5, 0.6667, 0.1069], ["Si", 0.5, 0.1667, 0.1069], ["Si", 0.6667, 0.5, 0.1069], ["Si", 0.8333, 0.8333, 0.1069], ["Si", 0.6667, 1.0, 0.1069], ["Si", 0.8333, 0.3333, 0.1069], ["Si", 0.0, 0.6667, 0.1069], ["Si", 0.0, 0.1667, 0.1069], ["C", 0.1667, 0.6667, 0.1203], ["C", 0.3333, 0.0, 0.1203], ["C", 0.1667, 0.1667, 0.1203], ["C", 0.3333, 0.5, 0.1203], ["C", 0.5, 0.8333, 0.1203], ["C", 0.5, 0.3333, 0.1203], ["C", 0.6667, 0.6667, 0.1203], ["C", 0.8333, 0.0, 0.1203], ["C", 0.6667, 0.1667, 0.1203], ["C", 0.8333, 0.5, 0.1203], ["C", 0.0, 0.8333, 0.1203], ["C", 0.0, 0.3333, 0.1203], ["Si", 0.1667, 0.6667, 0.1604], ["Si", 0.3333, 0.0, 0.1604], ["Si", 0.1667, 0.1667, 0.1604], ["Si", 0.3333, 0.5, 0.1604], ["Si", 0.5, 0.8333, 0.1604], ["Si", 0.5, 0.3333, 0.1604], ["Si", 0.6667, 0.6667, 0.1604], ["Si", 0.8333, 0.0, 0.1604], ["Si", 0.6667, 0.1667, 0.1604], ["Si", 0.8333, 0.5, 0.1604], ["Si", 0.0, 0.8333, 0.1604], ["Si", 0.0, 0.3333, 0.1604], ["C", 1.0, 0.5, 0.1736], ["C", 0.1667, 0.8333, 0.1736], ["C", 0.0, 0.0, 0.1736], ["C", 0.1667, 0.3333, 0.1736], ["C", 0.3333, 0.6667, 0.1736], ["C", 0.3333, 0.1667, 0.1736], ["C", 0.5, 0.5, 0.1736], ["C", 0.6667, 0.8333, 0.1736], ["C", 0.5, 1.0, 0.1736], ["C", 0.6667, 0.3333, 0.1736], ["C", 0.8333, 0.6667, 0.1736], ["C", 0.8333, 0.1667, 0.1736], ["Si", 1.0, 0.5, 0.2138], ["Si", 0.1667, 0.8333, 0.2138], ["Si", 0.0, 0.0, 0.2138], ["Si", 0.1667, 0.3333, 0.2138], ["Si", 0.3333, 0.6667, 0.2138], ["Si", 0.3333, 0.1667, 0.2138], ["Si", 0.5, 0.5, 0.2138], ["Si", 0.6667, 0.8333, 0.2138], ["Si", 0.5, 1.0, 0.2138], ["Si", 0.6667, 0.3333, 0.2138], ["Si", 0.8333, 0.6667, 0.2138], ["Si", 0.8333, 0.1667, 0.2138], ["C", 0.1667, 0.6667, 0.2272], ["C", 0.3333, 0.0, 0.2272], ["C", 0.1667, 0.1667, 0.2272], ["C", 0.3333, 0.5, 0.2272], ["C", 0.5, 0.8333, 0.2272], ["C", 0.5, 0.3333, 0.2272], ["C", 0.6667, 0.6667, 0.2272], ["C", 0.8333, 0.0, 0.2272], ["C", 0.6667, 0.1667, 0.2272], ["C", 0.8333, 0.5, 0.2272], ["C", 0.0, 0.8333, 0.2272], ["C", 0.0, 0.3333, 0.2272], ["H", 0.1667, 0.6667, 0.2499], ["H", 0.3333, 0.0, 0.2499], ["H", 0.1667, 0.1667, 0.2499], ["H", 0.3333, 0.5, 0.2499], ["H", 0.5, 0.8333, 0.2499], ["H", 0.5, 0.3333, 0.2499], ["H", 0.6667, 0.6667, 0.2499], ["H", 0.8333, 0.0, 0.2499], ["H", 0.6667, 0.1667, 0.2499], ["H", 0.8333, 0.5, 0.2499], ["H", 0.0, 0.8333, 0.2499], ["H", 0.0, 0.3333, 0.2499], ["O", 0.2171, 0.2759, 0.7584], ["O", 0.7102, 0.5156, 0.6633], ["O", 0.8221, 0.3545, 0.6667], ["Si", 0.9319, 0.2646, 0.806], ["Ca", 0.6541, 0.3283, 0.8209], ["Si", 0.6234, 0.2453, 0.888], ["O", 0.1552, 0.0325, 0.7152], ["O", 0.8754, 0.0967, 0.7975], ["Ca", 0.7178, 0.2616, 0.7112], ["O", 0.0084, 0.4984, 0.6178], ["O", 0.2351, 0.988, 0.8463], ["O", 0.8298, 0.2785, 0.8295], ["Ca", 0.6779, 0.6876, 0.6466], ["Ca", 0.8591, 0.7044, 0.8958], ["O", 0.5152, 0.1926, 0.918], ["O", 0.3519, 0.6687, 0.9674], ["O", 0.2818, 0.9955, 0.7706], ["Si", 0.96, 0.6859, 0.7995], ["O", 0.0345, 0.6461, 0.7723], ["O", 0.3696, 0.1795, 0.9651], ["O", 0.5962, 0.3626, 0.8726], ["O", 0.4458, 0.8369, 0.8468], ["O", 0.5349, 0.2326, 0.6726], ["O", 0.6521, 0.6494, 0.9188], ["Ca", 0.3421, 0.3636, 0.6491], ["O", 0.4719, 0.2942, 0.7717], ["O", 0.9233, 0.9165, 0.9149], ["Ca", 0.248, 0.7738, 0.7451], ["Ca", 0.6704, 0.9973, 0.7684], ["Ca", 0.3466, 0.9135, 0.8139], ["O", 0.6599, 0.3308, 0.6198], ["O", 0.0138, 0.0014, 0.6156], ["O", 0.1354, 0.2318, 0.6816], ["Si", 0.6585, 0.6521, 0.952], ["O", 0.1779, 0.3858, 0.9644], ["O", 0.8113, 0.1479, 0.965], ["Ca", 0.9789, 0.2969, 0.6448], ["Si", 0.4979, 0.8366, 0.6263], ["Ca", 0.2985, 0.0001, 0.8933], ["O", 0.0862, 0.7283, 0.8237], ["O", 0.6572, 0.3187, 0.966], ["O", 0.8434, 0.6882, 0.6169], ["Si", 0.9692, 0.4865, 0.7553], ["Si", 0.056, 0.6389, 0.9452], ["Ca", 0.9164, 0.2143, 0.8692], ["O", 0.7796, 0.2737, 0.8966], ["O", 0.2954, 0.4527, 0.8612], ["O", 0.3777, 0.5702, 0.687], ["O", 0.351, 0.5239, 0.9186], ["O", 0.9555, 0.3634, 0.7782], ["O", 0.0855, 0.3231, 0.8245], ["O", 0.8241, 0.1493, 0.6165], ["O", 0.9427, 0.8233, 0.7904], ["Si", 0.1541, 0.9993, 0.628], ["Si", 0.094, 0.8305, 0.8516], ["O", 0.5482, 0.1131, 0.7907], ["O", 0.1623, 0.5875, 0.929], ["Si", 0.2615, 0.427, 0.8281], ["O", 0.6422, 0.8337, 0.6144], ["O", 0.6227, 0.7546, 0.7974], ["O", 0.4484, 0.534, 0.7676], ["O", 0.9013, 0.9667, 0.6889], ["Si", 0.7781, 0.9357, 0.7142], ["Si", 0.0458, 0.0749, 0.9252], ["O", 0.1737, 0.3343, 0.6178], ["Ca", 0.3981, 0.3763, 0.8959], ["Si", 0.0807, 0.062, 0.6884], ["Si", 0.4581, 0.745, 0.6903], ["Ca", 0.0697, 0.0208, 0.7612], ["O", 0.3036, 0.1453, 0.6176], ["O", 0.3401, 0.3494, 0.8112], ["O", 0.5012, 0.8817, 0.9009], ["O", 0.5154, 0.828, 0.6596], ["Si", 0.5126, 0.1797, 0.9524], ["Si", 0.4541, 0.6694, 0.7883], ["Si", 0.5607, 0.9475, 0.8693], ["O", 0.9938, 0.5085, 0.9694], ["O", 0.9279, 0.5929, 0.9243], ["O", 0.2079, 0.1362, 0.9125], ["Ca", 0.7253, 0.9458, 0.9228], ["O", 0.6207, 0.7956, 0.7044], ["O", 0.503, 0.0303, 0.9645], ["O", 0.0325, 0.0466, 0.9618], ["O", 0.5037, 0.513, 0.6182], ["O", 0.1445, 0.7926, 0.9631], ["O", 0.3514, 0.6923, 0.6157], ["O", 0.5015, 0.117, 0.7343], ["O", 0.3681, 0.815, 0.7041], ["Ca", 0.9526, 0.6152, 0.6476], ["O", 0.7286, 0.986, 0.8658], ["O", 0.8016, 0.6589, 0.967], ["O", 0.9807, 0.18, 0.9153], ["O", 0.7977, 0.5534, 0.8039], ["O", 0.5162, 0.5153, 0.9673], ["Ca", 0.8137, 0.8909, 0.8259], ["O", 0.6657, 0.8042, 0.9652], ["Si", 0.6752, 0.3528, 0.6549], ["Ca", 0.7263, 0.6589, 0.7653], ["Ca", 0.2152, 0.4075, 0.7194], ["O", 0.1033, 0.5236, 0.734], ["O", 0.5438, 0.0979, 0.8679], ["Ca", 0.3036, 0.6639, 0.8832], ["Si", 0.3616, 0.3569, 0.7766], ["O", 0.3223, 0.5813, 0.8111], ["O", 0.1463, 0.9979, 0.6625], ["O", 0.8214, 0.8836, 0.7431], ["O", 0.1587, 0.8543, 0.6175], ["O", 0.4227, 0.7864, 0.773], ["O", 0.1324, 0.7696, 0.8803], ["Ca", 0.913, 0.33, 0.9353], ["Ca", 0.3663, 0.0348, 0.6941], ["O", 0.4936, 0.9792, 0.6159], ["Si", 0.2692, 0.5358, 0.9449], ["Si", 0.4483, 0.1277, 0.7657], ["O", 0.8169, 0.4452, 0.7416], ["O", 0.762, 0.0748, 0.7215], ["O", 0.9378, 0.82, 0.8533]]}, "structure_after_r2scan": {"lattice_angstrom": [[9.228, 5.328, 0.0], [-9.228, 5.328, 0.0], [0.0, 0.0, 47.101]], "sites_fractional": [["Si", 0.999, 0.4964, 0.5831], ["Si", 0.164, 0.8324, 0.5809], ["Si", 0.9984, 0.9995, 0.5804], ["Si", 0.1659, 0.3332, 0.5829], ["Si", 0.3316, 0.666, 0.5804], ["Si", 0.3297, 0.1656, 0.5813], ["Si", 0.4988, 0.502, 0.5833], ["Si", 0.6639, 0.8327, 0.5798], ["Si", 0.4993, 0.0001, 0.5805], ["Si", 0.665, 0.3315, 0.5844], ["Si", 0.8332, 0.6684, 0.5826], ["Si", 0.8306, 0.1635, 0.5829], ["C", 0.1644, 0.6661, 0.569], ["C", 0.332, 0.9999, 0.5685], ["C", 0.1655, 0.167, 0.5681], ["C", 0.3322, 0.4997, 0.5688], ["C", 0.4982, 0.8334, 0.5668], ["C", 0.4985, 0.3328, 0.5704], ["C", 0.6657, 0.6662, 0.5687], ["C", 0.8319, 0.998, 0.5684], ["C", 0.6651, 0.1674, 0.5691], ["C", 0.8313, 0.4986, 0.5701], ["C", 0.999, 0.8328, 0.5678], ["C", 0.9988, 0.3313, 0.5689], ["Si", 0.1658, 0.6663, 0.5285], ["Si", 0.3331, 0.0001, 0.5282], ["Si", 0.1665, 0.1671, 0.5283], ["Si", 0.333, 0.4997, 0.5287], ["Si", 0.4998, 0.8333, 0.5276], ["Si", 0.4998, 0.3332, 0.5292], ["Si", 0.6664, 0.6662, 0.5286], ["Si", 0.8334, 0.9997, 0.5283], ["Si", 0.6668, 0.1675, 0.5288], ["Si", 0.8326, 0.4991, 0.5293], ["Si", 0.9995, 0.8328, 0.5281], ["Si", 0.9997, 0.3329, 0.529], ["C", 0.1667, 0.5, 0.5151], ["C", 0.3333, 0.8333, 0.5151], ["C", 0.1667, 1.0, 0.5151], ["C", 0.3333, 0.3333, 0.5151], ["C", 0.5, 0.6667, 0.5151], ["C", 0.5, 0.1667, 0.5151], ["C", 0.6667, 0.5, 0.5151], ["C", 0.8333, 0.8333, 0.5151], ["C", 0.6667, 1.0, 0.5151], ["C", 0.8333, 0.3333, 0.5151], ["C", 0.0, 0.6667, 0.5151], ["C", 0.0, 0.1667, 0.5151], ["Si", 0.1667, 0.5, 0.4749], ["Si", 0.3333, 0.8333, 0.4749], ["Si", 0.1667, 1.0, 0.4749], ["Si", 0.3333, 0.3333, 0.4749], ["Si", 0.5, 0.6667, 0.4749], ["Si", 0.5, 0.1667, 0.4749], ["Si", 0.6667, 0.5, 0.4749], ["Si", 0.8333, 0.8333, 0.4749], ["Si", 0.6667, 1.0, 0.4749], ["Si", 0.8333, 0.3333, 0.4749], ["Si", 0.0, 0.6667, 0.4749], ["Si", 0.0, 0.1667, 0.4749], ["C", 0.1667, 0.6667, 0.4615], ["C", 0.3333, 0.0, 0.4615], ["C", 0.1667, 0.1667, 0.4615], ["C", 0.3333, 0.5, 0.4615], ["C", 0.5, 0.8333, 0.4615], ["C", 0.5, 0.3333, 0.4615], ["C", 0.6667, 0.6667, 0.4615], ["C", 0.8333, 0.0, 0.4615], ["C", 0.6667, 0.1667, 0.4615], ["C", 0.8333, 0.5, 0.4615], ["C", 0.0, 0.8333, 0.4615], ["C", 0.0, 0.3333, 0.4615], ["Si", 0.1667, 0.6667, 0.4214], ["Si", 0.3333, 0.0, 0.4214], ["Si", 0.1667, 0.1667, 0.4214], ["Si", 0.3333, 0.5, 0.4214], ["Si", 0.5, 0.8333, 0.4214], ["Si", 0.5, 0.3333, 0.4214], ["Si", 0.6667, 0.6667, 0.4214], ["Si", 0.8333, 0.0, 0.4214], ["Si", 0.6667, 0.1667, 0.4214], ["Si", 0.8333, 0.5, 0.4214], ["Si", 0.0, 0.8333, 0.4214], ["Si", 0.0, 0.3333, 0.4214], ["C", 1.0, 0.5, 0.4082], ["C", 0.1667, 0.8333, 0.4082], ["C", 0.0, 0.0, 0.4082], ["C", 0.1667, 0.3333, 0.4082], ["C", 0.3333, 0.6667, 0.4082], ["C", 0.3333, 0.1667, 0.4082], ["C", 0.5, 0.5, 0.4082], ["C", 0.6667, 0.8333, 0.4082], ["C", 0.5, 1.0, 0.4082], ["C", 0.6667, 0.3333, 0.4082], ["C", 0.8333, 0.6667, 0.4082], ["C", 0.8333, 0.1667, 0.4082], ["Si", 1.0, 0.5, 0.368], ["Si", 0.1667, 0.8333, 0.368], ["Si", 0.0, 0.0, 0.368], ["Si", 0.1667, 0.3333, 0.368], ["Si", 0.3333, 0.6667, 0.368], ["Si", 0.3333, 0.1667, 0.368], ["Si", 0.5, 0.5, 0.368], ["Si", 0.6667, 0.8333, 0.368], ["Si", 0.5, 1.0, 0.368], ["Si", 0.6667, 0.3333, 0.368], ["Si", 0.8333, 0.6667, 0.368], ["Si", 0.8333, 0.1667, 0.368], ["C", 0.1667, 0.6667, 0.3546], ["C", 0.3333, 0.0, 0.3546], ["C", 0.1667, 0.1667, 0.3546], ["C", 0.3333, 0.5, 0.3546], ["C", 0.5, 0.8333, 0.3546], ["C", 0.5, 0.3333, 0.3546], ["C", 0.6667, 0.6667, 0.3546], ["C", 0.8333, 0.0, 0.3546], ["C", 0.6667, 0.1667, 0.3546], ["C", 0.8333, 0.5, 0.3546], ["C", 0.0, 0.8333, 0.3546], ["C", 0.0, 0.3333, 0.3546], ["H", 0.1667, 0.6667, 0.3319], ["H", 0.3333, 0.0, 0.3319], ["H", 0.1667, 0.1667, 0.3319], ["H", 0.3333, 0.5, 0.3319], ["H", 0.5, 0.8333, 0.3319], ["H", 0.5, 0.3333, 0.3319], ["H", 0.6667, 0.6667, 0.3319], ["H", 0.8333, 0.0, 0.3319], ["H", 0.6667, 0.1667, 0.3319], ["H", 0.8333, 0.5, 0.3319], ["H", 0.0, 0.8333, 0.3319], ["H", 0.0, 0.3333, 0.3319], ["Si", 0.999, 0.4988, 0.0031], ["Si", 0.163, 0.8249, 0.998], ["Si", 0.0073, 0.0082, 0.9958], ["Si", 0.169, 0.342, 0.9991], ["Si", 0.3387, 0.6677, 0.0015], ["Si", 0.3376, 0.1686, 0.9994], ["Si", 0.5021, 0.5002, 0.002], ["Si", 0.6696, 0.8316, 0.0004], ["Si", 0.5012, 0.0027, 0.9998], ["Si", 0.6685, 0.3327, 0.0011], ["Si", 0.8298, 0.6664, 0.0009], ["Si", 0.8287, 0.1605, 0.9985], ["C", 0.1694, 0.6662, 0.0139], ["C", 0.3295, 0.9959, 0.0119], ["C", 0.1711, 0.1725, 0.011], ["C", 0.3355, 0.5006, 0.0143], ["C", 0.504, 0.8373, 0.0126], ["C", 0.5017, 0.3332, 0.0139], ["C", 0.6664, 0.6669, 0.0152], ["C", 0.8374, 0.9989, 0.012], ["C", 0.6667, 0.1661, 0.0139], ["C", 0.8324, 0.5008, 0.014], ["C", 0.0016, 0.8358, 0.0108], ["C", 0.9979, 0.33, 0.013], ["Si", 0.1675, 0.6672, 0.0537], ["Si", 0.3319, 0.9987, 0.0528], ["Si", 0.1673, 0.1678, 0.0525], ["Si", 0.3333, 0.4995, 0.0539], ["Si", 0.5011, 0.8347, 0.0533], ["Si", 0.5001, 0.3331, 0.0537], ["Si", 0.6667, 0.6669, 0.0543], ["Si", 0.8346, 0.9996, 0.0526], ["Si", 0.6667, 0.1663, 0.0535], ["Si", 0.8322, 0.4997, 0.0539], ["Si", 0.0005, 0.8346, 0.0524], ["Si", 0.9993, 0.3318, 0.0533], ["C", 0.1667, 0.5, 0.0667], ["C", 0.3333, 0.8333, 0.0667], ["C", 0.1667, 1.0, 0.0667], ["C", 0.3333, 0.3333, 0.0667], ["C", 0.5, 0.6667, 0.0667], ["C", 0.5, 0.1667, 0.0667], ["C", 0.6667, 0.5, 0.0667], ["C", 0.8333, 0.8333, 0.0667], ["C", 0.6667, 1.0, 0.0667], ["C", 0.8333, 0.3333, 0.0667], ["C", 0.0, 0.6667, 0.0667], ["C", 0.0, 0.1667, 0.0667], ["Si", 0.1667, 0.5, 0.1069], ["Si", 0.3333, 0.8333, 0.1069], ["Si", 0.1667, 1.0, 0.1069], ["Si", 0.3333, 0.3333, 0.1069], ["Si", 0.5, 0.6667, 0.1069], ["Si", 0.5, 0.1667, 0.1069], ["Si", 0.6667, 0.5, 0.1069], ["Si", 0.8333, 0.8333, 0.1069], ["Si", 0.6667, 1.0, 0.1069], ["Si", 0.8333, 0.3333, 0.1069], ["Si", 0.0, 0.6667, 0.1069], ["Si", 0.0, 0.1667, 0.1069], ["C", 0.1667, 0.6667, 0.1203], ["C", 0.3333, 0.0, 0.1203], ["C", 0.1667, 0.1667, 0.1203], ["C", 0.3333, 0.5, 0.1203], ["C", 0.5, 0.8333, 0.1203], ["C", 0.5, 0.3333, 0.1203], ["C", 0.6667, 0.6667, 0.1203], ["C", 0.8333, 0.0, 0.1203], ["C", 0.6667, 0.1667, 0.1203], ["C", 0.8333, 0.5, 0.1203], ["C", 0.0, 0.8333, 0.1203], ["C", 0.0, 0.3333, 0.1203], ["Si", 0.1667, 0.6667, 0.1604], ["Si", 0.3333, 0.0, 0.1604], ["Si", 0.1667, 0.1667, 0.1604], ["Si", 0.3333, 0.5, 0.1604], ["Si", 0.5, 0.8333, 0.1604], ["Si", 0.5, 0.3333, 0.1604], ["Si", 0.6667, 0.6667, 0.1604], ["Si", 0.8333, 0.0, 0.1604], ["Si", 0.6667, 0.1667, 0.1604], ["Si", 0.8333, 0.5, 0.1604], ["Si", 0.0, 0.8333, 0.1604], ["Si", 0.0, 0.3333, 0.1604], ["C", 1.0, 0.5, 0.1736], ["C", 0.1667, 0.8333, 0.1736], ["C", 0.0, 0.0, 0.1736], ["C", 0.1667, 0.3333, 0.1736], ["C", 0.3333, 0.6667, 0.1736], ["C", 0.3333, 0.1667, 0.1736], ["C", 0.5, 0.5, 0.1736], ["C", 0.6667, 0.8333, 0.1736], ["C", 0.5, 1.0, 0.1736], ["C", 0.6667, 0.3333, 0.1736], ["C", 0.8333, 0.6667, 0.1736], ["C", 0.8333, 0.1667, 0.1736], ["Si", 1.0, 0.5, 0.2138], ["Si", 0.1667, 0.8333, 0.2138], ["Si", 0.0, 0.0, 0.2138], ["Si", 0.1667, 0.3333, 0.2138], ["Si", 0.3333, 0.6667, 0.2138], ["Si", 0.3333, 0.1667, 0.2138], ["Si", 0.5, 0.5, 0.2138], ["Si", 0.6667, 0.8333, 0.2138], ["Si", 0.5, 1.0, 0.2138], ["Si", 0.6667, 0.3333, 0.2138], ["Si", 0.8333, 0.6667, 0.2138], ["Si", 0.8333, 0.1667, 0.2138], ["C", 0.1667, 0.6667, 0.2272], ["C", 0.3333, 0.0, 0.2272], ["C", 0.1667, 0.1667, 0.2272], ["C", 0.3333, 0.5, 0.2272], ["C", 0.5, 0.8333, 0.2272], ["C", 0.5, 0.3333, 0.2272], ["C", 0.6667, 0.6667, 0.2272], ["C", 0.8333, 0.0, 0.2272], ["C", 0.6667, 0.1667, 0.2272], ["C", 0.8333, 0.5, 0.2272], ["C", 0.0, 0.8333, 0.2272], ["C", 0.0, 0.3333, 0.2272], ["H", 0.1667, 0.6667, 0.2499], ["H", 0.3333, 0.0, 0.2499], ["H", 0.1667, 0.1667, 0.2499], ["H", 0.3333, 0.5, 0.2499], ["H", 0.5, 0.8333, 0.2499], ["H", 0.5, 0.3333, 0.2499], ["H", 0.6667, 0.6667, 0.2499], ["H", 0.8333, 0.0, 0.2499], ["H", 0.6667, 0.1667, 0.2499], ["H", 0.8333, 0.5, 0.2499], ["H", 0.0, 0.8333, 0.2499], ["H", 0.0, 0.3333, 0.2499], ["O", 0.2206, 0.255, 0.7584], ["O", 0.6923, 0.4965, 0.6629], ["O", 0.8223, 0.351, 0.6661], ["Si", 0.9342, 0.2414, 0.8057], ["Ca", 0.6561, 0.3062, 0.8214], ["Si", 0.6264, 0.2351, 0.8885], ["O", 0.1571, 0.0107, 0.7153], ["O", 0.88, 0.0739, 0.7972], ["Ca", 0.7184, 0.2399, 0.7098], ["O", 0.0072, 0.4963, 0.6174], ["O", 0.2374, 0.9679, 0.8465], ["O", 0.8311, 0.2556, 0.8289], ["Ca", 0.6719, 0.6767, 0.6462], ["Ca", 0.8513, 0.6913, 0.8959], ["O", 0.5166, 0.1814, 0.9179], ["O", 0.3524, 0.6638, 0.967], ["O", 0.2864, 0.9775, 0.7708], ["Si", 0.9626, 0.6632, 0.7996], ["O", 0.0348, 0.621, 0.7725], ["O", 0.3702, 0.1763, 0.9647], ["O", 0.5982, 0.352, 0.873], ["O", 0.4574, 0.8264, 0.8462], ["O", 0.5378, 0.2093, 0.6723], ["O", 0.6527, 0.6564, 0.9191], ["Ca", 0.3407, 0.3609, 0.6482], ["O", 0.4754, 0.276, 0.7723], ["O", 0.9264, 0.9073, 0.9141], ["Ca", 0.2513, 0.7521, 0.7469], ["Ca", 0.674, 0.9755, 0.7683], ["Ca", 0.3528, 0.8982, 0.814], ["O", 0.6577, 0.3232, 0.6194], ["O", 0.0162, 0.9985, 0.6157], ["O", 0.1446, 0.2196, 0.6832], ["Si", 0.6582, 0.652, 0.9524], ["O", 0.1769, 0.3801, 0.9643], ["O", 0.8129, 0.1446, 0.9648], ["Ca", 0.9805, 0.2977, 0.6436], ["Si", 0.4934, 0.8341, 0.6264], ["Ca", 0.3022, 0.9804, 0.894], ["O", 0.0915, 0.7088, 0.8234], ["O", 0.6561, 0.3152, 0.9657], ["O", 0.8394, 0.6826, 0.6169], ["Si", 0.9731, 0.4629, 0.7551], ["Si", 0.0582, 0.6344, 0.9448], ["Ca", 0.9229, 0.206, 0.8696], ["O", 0.7834, 0.2644, 0.8968], ["O", 0.2918, 0.4287, 0.862], ["O", 0.3794, 0.5584, 0.685], ["O", 0.3495, 0.5123, 0.9186], ["O", 0.9564, 0.3371, 0.7775], ["O", 0.0875, 0.3034, 0.8242], ["O", 0.8242, 0.149, 0.6163], ["O", 0.9447, 0.7999, 0.7899], ["Si", 0.1561, 0.9949, 0.6279], ["Si", 0.099, 0.8082, 0.8518], ["O", 0.5532, 0.0943, 0.7901], ["O", 0.1637, 0.5803, 0.9288], ["Si", 0.2623, 0.4048, 0.8289], ["O", 0.6384, 0.8298, 0.6152], ["O", 0.6277, 0.7323, 0.7983], ["O", 0.4495, 0.5135, 0.7685], ["O", 0.9081, 0.9536, 0.6891], ["Si", 0.7792, 0.9151, 0.7132], ["Si", 0.049, 0.0634, 0.9254], ["O", 0.173, 0.332, 0.6173], ["Ca", 0.3903, 0.3542, 0.8974], ["Si", 0.087, 0.0487, 0.6889], ["Si", 0.4601, 0.7324, 0.6896], ["Ca", 0.0722, 0.9995, 0.761], ["O", 0.3037, 0.1423, 0.6173], ["O", 0.3399, 0.3268, 0.8118], ["O", 0.5018, 0.8736, 0.9005], ["O", 0.498, 0.8268, 0.66], ["Si", 0.5127, 0.1744, 0.9526], ["Si", 0.4585, 0.6491, 0.7897], ["Si", 0.5669, 0.9381, 0.8693], ["O", 0.9931, 0.5041, 0.9688], ["O", 0.932, 0.5892, 0.9234], ["O", 0.2103, 0.1191, 0.9125], ["Ca", 0.728, 0.9362, 0.9225], ["O", 0.6289, 0.7796, 0.6994], ["O", 0.5022, 0.0252, 0.9645], ["O", 0.0331, 0.0381, 0.9616], ["O", 0.5012, 0.509, 0.6176], ["O", 0.1456, 0.7882, 0.9627], ["O", 0.3495, 0.6891, 0.6154], ["O", 0.5037, 0.1036, 0.7338], ["O", 0.3761, 0.7969, 0.7074], ["Ca", 0.9392, 0.6015, 0.6471], ["O", 0.7348, 0.9753, 0.8667], ["O", 0.8014, 0.6563, 0.9666], ["O", 0.9888, 0.1722, 0.915], ["O", 0.8003, 0.5309, 0.8041], ["O", 0.5162, 0.5136, 0.9671], ["Ca", 0.8197, 0.8726, 0.8265], ["O", 0.6669, 0.8038, 0.9654], ["Si", 0.6697, 0.3382, 0.6545], ["Ca", 0.7281, 0.6374, 0.7658], ["Ca", 0.2273, 0.394, 0.7194], ["O", 0.1111, 0.5043, 0.7347], ["O", 0.5508, 0.0895, 0.8675], ["Ca", 0.3093, 0.6502, 0.8832], ["Si", 0.3631, 0.336, 0.7772], ["O", 0.3275, 0.5611, 0.8125], ["O", 0.1495, 0.9876, 0.6623], ["O", 0.8148, 0.8571, 0.7423], ["O", 0.1599, 0.8511, 0.6168], ["O", 0.428, 0.7664, 0.7744], ["O", 0.1442, 0.7485, 0.8795], ["Ca", 0.9216, 0.3227, 0.9354], ["Ca", 0.3691, 0.0146, 0.6939], ["O", 0.4925, 0.9773, 0.6156], ["Si", 0.2705, 0.5294, 0.945], ["Si", 0.4524, 0.1102, 0.7655], ["O", 0.8238, 0.4225, 0.7403], ["O", 0.7586, 0.0506, 0.7213], ["O", 0.9416, 0.7951, 0.8533]]}, "definitions": "The barrier for holes is the channel's valence edge less the insulator's, and that for electrons is the insulator's conduction edge less the channel's. By our own rule, the glass's valence edge passes over one filled level for every 20 anions, which in oxides usually puts it 0.2 to 0.7 eV under the highest, and with nitrogen can put it further. Its conduction edge passes over up to as many empty levels that are spread over fewer than ten atoms.", "run_times": ["r²SCAN and HSE06 on the channel's crystal (8 atoms): 8 s on 16 vCPUs (Intel Xeon).", "melt, quench and vibrations of the glass with PET-MAD, 6 runs (115 atoms): 2,171 to 2,565 s each on 4 vCPUs (AMD EPYC).", "r²SCAN relaxation of the glass in the DFT code, 6 runs (115 atoms): 167 to 772 s each on 16 vCPUs (AMD EPYC, Intel Xeon).", "levels of the glass in the DFT code, once with HSE06 and twice with dielectric-dependent PBE0, 6 runs (115 atoms): 275 to 864 s each on 16 vCPUs (AMD EPYC, Intel Xeon).", "melt and quench of the insulator on the channel with PET-MAD, 10 runs (285 atoms): 817 to 3,492 s each on 16 vCPUs (AMD EPYC, Intel Xeon).", "r²SCAN relaxation of the stack in the DFT code, 10 runs (381 atoms): 195 to 561 s each on 16 vCPUs (AMD EPYC, Intel Xeon)."]}